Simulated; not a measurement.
{"series": "Responses to fields and strains: Fluorite oxides with 4 Gd on cation sites and 2 anion vacancies, in a cell of 32 formula units, as a (111) film at -2% strain", "what_changes": "the host", "about": "These values are gathered from the members' own records, and the series may have further members that aren't given here. A pair of members is compared in the methods that have both. The methods disagree on it if two put it in opposite orders, each by more than any stated margin, and it's otherwise too close to tell if one is within that margin. Signs are counted likewise. A percentage is null where the mean size is within the margin. Agreement between methods doesn't show that they're right.", "quantities": [{"quantity": "the polar phase's static permittivity normal to the film", "methods_and_checks": ["DFT, for one domain at 0 K, from structures that the learned potential PET-MAD proposed. Each functional has its own relaxations. Against measurements, the static permittivity of stress-free cells in r²SCAN+rVV10 had errors of −31 to +145% (8 values) in HfO2 and its alloys and −11 to +27% (6 values) in ZrO2 and its alloys."], "members": [{"member": "Hf0.5Zr0.5O2", "r²SCAN+rVV10": 23.8, "r²SCAN": 24.5, "PBEsol": 25.2, "LDA": 24.0}, {"member": "HfO2", "r²SCAN+rVV10": 22.0, "r²SCAN": 22.7, "PBEsol": 23.4, "LDA": 22.2}, {"member": "ZrO2", "note": "No value in r²SCAN+rVV10. It relaxed to a structure nearer to the tetragonal phase."}], "agreement": {"margin": 0.2, "all methods": {"on_each_member's_sign": {"agree": 2, "disagree": 0}, "on_each_pair's_order": {"agree": 1, "disagree": 0}}, "r²SCAN against r²SCAN+rVV10": {"on_each_member's_sign": {"agree": 2, "disagree": 0}, "on_each_pair's_order": {"agree": 1, "disagree": 0}, "mean_difference": 0.7, "mean_absolute_difference_as_percent_of_the_mean_size": 3.1, "mean_absolute_difference_in_changes_between_members_as_percent_of_their_mean_size": 0.0}, "PBEsol against r²SCAN+rVV10": {"on_each_member's_sign": {"agree": 2, "disagree": 0}, "on_each_pair's_order": {"agree": 1, "disagree": 0}, "mean_difference": 1.4, "mean_absolute_difference_as_percent_of_the_mean_size": 6.1, "mean_absolute_difference_in_changes_between_members_as_percent_of_their_mean_size": 0.0}, "LDA against r²SCAN+rVV10": {"on_each_member's_sign": {"agree": 2, "disagree": 0}, "on_each_pair's_order": {"agree": 1, "disagree": 0}, "mean_difference": 0.2, "mean_absolute_difference_as_percent_of_the_mean_size": 0.9, "mean_absolute_difference_in_changes_between_members_as_percent_of_their_mean_size": 0.0}}}, {"quantity": "the polar phase's e33, in C/m²", "methods_and_checks": ["DFT, for one domain at 0 K, from structures that the learned potential PET-MAD proposed. Each functional has its own relaxations. Signs are for an axis along the polarisation, as counted from the fluorite structure. This quantity wasn't checked against measurements in HfO2 or ZrO2."], "members": [{"member": "Hf0.5Zr0.5O2", "r²SCAN": -0.98, "PBEsol": -1.1, "LDA": -1.35}, {"member": "HfO2", "r²SCAN": -0.99, "PBEsol": -1.09, "LDA": -1.27}, {"member": "ZrO2", "note": "No value in r²SCAN+rVV10. It relaxed to a structure nearer to the tetragonal phase."}]}, {"quantity": "the polar phase's d33 with its plane clamped, in pm/V", "methods_and_checks": ["DFT, for one domain at 0 K, from structures that the learned potential PET-MAD proposed. Each functional has its own relaxations. Signs are for an axis along the polarisation, as counted from the fluorite structure. This quantity wasn't checked against measurements in HfO2 or ZrO2."], "members": [{"member": "Hf0.5Zr0.5O2", "r²SCAN": -2.94, "PBEsol": -2.67, "LDA": -2.3}, {"member": "HfO2", "r²SCAN": -2.66, "LDA": -1.99}, {"member": "ZrO2", "note": "No value in r²SCAN+rVV10. It relaxed to a structure nearer to the tetragonal phase."}]}, {"quantity": "the tetragonal phase's static permittivity normal to the film, with its fourfold axis at about 55° to the film's normal", "methods_and_checks": ["DFT, for one domain at 0 K, from structures that the learned potential PET-MAD proposed. Each functional has its own relaxations. Against measurements, the static permittivity of stress-free cells in r²SCAN+rVV10 had errors of −31 to +145% (8 values) in HfO2 and its alloys and −11 to +27% (6 values) in ZrO2 and its alloys."], "members": [{"member": "Hf0.5Zr0.5O2", "note": "In r²SCAN+rVV10 it's nearer to the cubic phase than to the tetragonal one. In every method the tetragonal cell has distorted with the cell's own period, and only 52 to 62% of the Hf and Zr that could have eight bonds keep them. That can halve its permittivity.", "r²SCAN+rVV10": 30.5, "r²SCAN": 32.4, "PBEsol": 32.4, "LDA": 29.4}, {"member": "HfO2", "note": "In every method the tetragonal cell has distorted with the cell's own period, and only 48 to 67% of the Hf and Zr that could have eight bonds keep them. That can halve its permittivity.", "r²SCAN+rVV10": 32.0, "r²SCAN": 33.7, "PBEsol": 35.0, "LDA": 33.2}, {"member": "ZrO2", "note": "In r²SCAN+rVV10, r²SCAN and PBEsol the tetragonal cell has distorted with the cell's own period, and only 62 to 67% of the Hf and Zr that could have eight bonds keep them. That can halve its permittivity.", "r²SCAN+rVV10": 40.6, "r²SCAN": 42.5, "PBEsol": 50.0, "LDA": 35.1}], "agreement": {"margin": 0.4, "all methods": {"on_each_member's_sign": {"agree": 3, "disagree": 0}, "on_each_pair's_order": {"agree": 3, "disagree": 0}}, "r²SCAN against r²SCAN+rVV10": {"on_each_member's_sign": {"agree": 3, "disagree": 0}, "on_each_pair's_order": {"agree": 3, "disagree": 0}, "mean_difference": 1.83, "mean_absolute_difference_as_percent_of_the_mean_size": 5.3, "mean_absolute_difference_in_changes_between_members_as_percent_of_their_mean_size": 2.0}, "PBEsol against r²SCAN+rVV10": {"on_each_member's_sign": {"agree": 3, "disagree": 0}, "on_each_pair's_order": {"agree": 3, "disagree": 0}, "mean_difference": 4.77, "mean_absolute_difference_as_percent_of_the_mean_size": 13.9, "mean_absolute_difference_in_changes_between_members_as_percent_of_their_mean_size": 74.3}, "LDA against r²SCAN+rVV10": {"on_each_member's_sign": {"agree": 3, "disagree": 0}, "on_each_pair's_order": {"agree": 3, "disagree": 0}, "mean_difference": -1.8, "mean_absolute_difference_as_percent_of_the_mean_size": 7.6, "mean_absolute_difference_in_changes_between_members_as_percent_of_their_mean_size": 66.3}}}]}